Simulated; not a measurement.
{"formula": "Hf4RuRh3", "space_group": "I4/mmm", "property": "relaxed structure and formation energy", "method": {"name": "r²SCAN", "program": "dft", "known_error": "On alloys and other crystals with few anions or none in our tests, it missed measured formation enthalpies by 0.05 eV per atom and volumes by 1.5% on average. Its competing phases and elements may have used any of our builds. Put on one zero, their energies agreed within 0.13 meV per atom in nine of ten, but about one magnetic run in fifty ended in another state."}, "notes": ["A learned potential took the relaxation's first steps, and DFT finished it. No distortion of lower symmetry was looked for, except any that an order of spins or orbitals brings, so the crystal may be unstable against one.", "The values with spin–orbit coupling rest on a further run, with no atom moved. All the others leave it out.", "The hull is built from a list of measured and predicted phases of these elements, in the same method. Most of those were relaxed by a learned potential and then loosely by DFT, which in a few left the potential's cell as it was.", "In our tests the cohesive energies of 22 transition metals missed by 0.4 eV per atom on average, and a compound carries its elements' errors in proportion.", "The states at the Fermi level are averaged over about 0.1 eV.", "A label such as Rh1 counts that element's sites, in the structure's order.", "The formation energy is relative to hcp Hf, hcp Ru and fcc Rh.", "Our list of phases has no other structure of this formula, so none was compared."], "structure": {"cell": {"a": 4.527, "c": 13.37}, "sites": [["Hf", "8g", 0, 0.5, 0.1247], ["Ru", "2a", 0, 0, 0], ["Rh", "2b", 0, 0, 0.5], ["Rh", "4e", 0, 0, 0.2447]], "relaxed_in": "r²SCAN", "before_relaxation": {"source": "a calculated one from the Alexandria database", "space_group": "I4/mmm", "cell": {"a": 4.559, "c": 13.369}, "sites": [["Hf", "8g", 0, 0.5, 0.1243], ["Ru", "2a", 0, 0, 0], ["Rh", "2b", 0, 0, 0.5], ["Rh", "4e", 0, 0, 0.2472]]}}, "values": {"formation_energy_eV_per_atom": -0.865, "energy_above_hull_meV_per_atom": 60, "cohesive_energy_eV_per_atom": 6.87, "band_gap_eV": 0.0, "states_at_fermi_level_per_eV_per_atom": 0.7, "unenhanced_sommerfeld_coefficient_mJ_per_K2_per_mol_of_atoms": 1.66, "density_g_per_cm3": 13.62, "volume_Å3_per_atom": 17.13, "magnetic_order": "none", "formation_energy_with_spin_orbit_eV_per_atom": -0.873, "band_gap_with_spin_orbit_eV": 0.0, "states_at_fermi_level_with_spin_orbit_per_eV_per_atom": 0.72, "dimensions_of_bonding": 3, "is_polar": false, "nearest_neighbours_Å": {"Hf–Rh": 2.77, "Hf–Ru": 2.81}, "neighbours": {"Hf": "6 Rh (2 at 2.77, 2 at 2.81 and 2 at 2.86 Å), 2 Ru at 2.81 Å and 6 Hf (4 at 3.20, 1 at 3.34 and 1 at 3.35 Å)", "Ru": "8 Hf at 2.81 Å and 6 Rh (4 at 3.20 and 2 at 3.27 Å)", "Rh1": "8 Hf at 2.81 Å and 4 Ru at 3.20 Å", "Rh2": "8 Hf (4 at 2.77 and 4 at 2.86 Å), 4 Rh at 3.20 Å and 1 Ru at 3.27 Å"}, "lowest_mixture_of_other_formulas": [{"formula": "HfRh", "space_group": "Cmcm", "share_of_atoms": 0.75, "formation_energy_eV_per_atom": -0.946, "structure_is_by_analogy": true}, {"formula": "HfRu", "space_group": "Pm-3m", "share_of_atoms": 0.25, "formation_energy_eV_per_atom": -0.864, "structure_is_from": "the Materials Project"}], "energy_above_that_mixture_meV_per_atom": 60}, "notes_on_the_results": {"notes": ["No lower state came from starting with parallel or opposed spins."]}, "run_times": {"relaxation_and_ground_state": ["The learned potential PET-MAD, first guess at the structure, which DFT may not use (8 atoms): 13 s on 4 vCPUs (AMD EPYC).", "r²SCAN single point, 11 runs: from 10 s (8 atoms, 243 k-points, light settings) to 76 s (16 atoms, 128 k-points, spin-polarised, light settings) on 4 vCPUs (Intel Xeon), summing to 6.4 min.", "r²SCAN single point (16 atoms, 128 k-points, spin-polarised, light settings): 11 s on 16 vCPUs (AMD EPYC).", "r²SCAN relaxation (8 atoms, 256 k-points, 5 steps): 23 s on 4 vCPUs (Intel Xeon).", "r²SCAN relaxation (8 atoms, 800 k-points, 4 steps): 15 s on 16 vCPUs (Intel Xeon).", "r²SCAN single point with band energies (8 atoms, 288 k-points, bands at 153 k-points): 38 s on 4 vCPUs (Intel Xeon).", "r²SCAN single point with density of states (8 atoms, 147 k-points, 1,176-point k-mesh for the density of states): 27 s on 4 vCPUs (Intel Xeon).", "r²SCAN+SOC single point with density of states (8 atoms, 147 k-points, 1,176-point k-mesh for the density of states): 31 s on 16 vCPUs (Intel Xeon).", "Together these used 48 vCPU-minutes."]}}